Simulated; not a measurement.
{"formula": "Co2MnSi", "space_group": "Fm-3m", "property": "core-level shift in X-ray photoemission", "of": {"line": "Mn 2p", "reference": "ferromagnetic MnP, in space group 62"}, "method": {"name": "r²SCAN without spin–orbit coupling, with a core electron lifted to the Fermi level on one atom in a supercell of 32 atoms, and the valence electrons relaxed (ΔSCF). Our own script subtracts the reference crystal's result", "program": "VASP 6.6.1", "known_error": "Our only tests on magnets were ten lines of Fe, Co, Ni, NiO, Co₃Sn₂S₂, CuBi₂O₄ and VN (to which r²SCAN gives moments), of which divalent Cu's lay 1.5 eV below the measured one, and the others from 0.7 below to 0.4 above, while in ionic oxides without moments most lines were about 1 eV too high."}, "notes": ["A positive shift is a higher binding energy than the reference's. The initial-state part is from the level's depth in the ground state, and the screening part is positive where the hole is screened less well than in the reference. Satellites, vibrations and surfaces are left out.", "The level's depth is from the crystal's own cell, and the screening part from two runs of the supercell with the same settings, with the hole and without. There the hole's atom is a species of its own, and the others may have softer PAW files.", "The reference was calculated at its measured structure.", "The remaining notes are on the crystal's structure and ground state.", "r²SCAN can give a metal moments that are too large, or that the real one lacks, and can choose the wrong order."], "structure": {"cell": {"a": 5.584}, "sites": [["Co", "8c", 0.25, 0.25, 0.25], ["Mn", "4a", 0, 0, 0], ["Si", "4b", 0.5, 0.5, 0.5]], "relaxed_in": "r²SCAN", "starting_structure": "a calculated one from the Materials Project"}, "values": {"binding_energy_from_the_fermi_level_eV": 638.42, "binding_energy_shift_eV": -0.28, "initial_state_part_eV": -0.88, "screening_part_eV": 0.6, "counted_from": "the Fermi level", "reference_counted_from": "the Fermi level"}, "ground_state": {"method": "r²SCAN", "program": "our DFT code", "energy_above_hull_meV_per_atom": 0, "magnetic_order": "ferromagnetic"}, "notes_on_the_results": {"notes": ["The spins were started in the crystal's ferromagnetic order. The calculated moment on Mn, if it is real, would split the line into a multiplet. That is left out, since the level is averaged over both spins, so a spectrum's tallest peak may lie elsewhere.", "In the reference, the hole changes its atom's moment from 1.9 to 0.3 μB, which is part of the screening there."]}, "run_times": {"this_property": ["VASP, r²SCAN ground state with its core levels, 2 runs (spin-polarised): 94 s (4 atoms, 17×17×17 k-mesh) and 4.5 min (8 atoms, 896 k-points) on 16 vCPUs.", "VASP, r²SCAN ΔSCF core-level binding energy from a ground state and a core-hole run, 2 runs (32 atoms, 4×4×4 k-mesh, spin-polarised): 12 to 39 min each on 16 vCPUs.", "Together these used 15 vCPU-hours.", "Its runs, timed or not, include those on its reference."]}}